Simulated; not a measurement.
{"formula": "Cs3RbCl4", "space_group": "Cmmm", "property": "effective masses", "method": {"name": "r²SCAN+rVV10 without spin–orbit coupling or phonons, as the bare bands' conductivity masses, averaged over each edge's carriers at 300 K", "program": "The DFT code and BoltzTraP2 26.3.1", "known_error": "In our tests against HSE06 with spin–orbit coupling, r²SCAN's mean masses were 8% off for the electrons of 12 semiconductors and 13% off for the holes of nine, which were mostly too light."}, "notes": ["A carrier's mass is the harmonic mean over directions.", "The distance to the next band is the least at one k-point, among the states within 0.1 eV of the edge.", "Coordinates of k are in the reciprocal axes of the conventional cell.", "The remaining notes are on the crystal's structure and ground state.", "The gap of a halide in r²SCAN+rVV10 is typically 25 to 35% too narrow, by our tests."], "structure": {"cell": {"a": 9.681, "b": 13.668, "c": 4.825}, "sites": [["Cs", "2a", 0, 0, 0], ["Cs", "4f", 0.25, 0.25, 0.5], ["Rb", "2b", 0.5, 0, 0], ["Cl", "4h", 0.2608, 0, 0.5], ["Cl", "4i", 0, 0.2558, 0]], "relaxed_in": "r²SCAN+rVV10", "starting_structure": "a calculated one from the Alexandria database"}, "values": {"electron_mass_mₑ": 0.43, "electron_masses_by_direction_mₑ": {"along c": 0.42, "along b": 0.43, "along a": 0.43}, "electron_density_of_states_mass_mₑ": 0.42, "effective_density_of_conduction_states_at_300_K_per_cm3": 6.8e+18, "conduction_bottom_at": "Γ", "distance_to_the_next_conduction_band_eV": 0.39, "hole_mass_mₑ": 2.5, "hole_masses_by_direction_mₑ": {"along a": 2.1, "along c": 2.2, "along b": 3.5}, "hole_density_of_states_mass_mₑ": 12, "effective_density_of_valence_states_at_300_K_per_cm3": 1.1e+21, "valence_top_at": "zone-boundary point k = (0, 1, 0.5)", "distance_to_the_next_valence_band_eV": 0.0}, "ground_state": {"method": "r²SCAN+rVV10", "program": "dft", "energy_above_hull_meV_per_atom": 36, "magnetic_order": "none"}, "notes_on_the_results": {"notes": ["Two bands meet at the valence top, to within 5 meV."]}, "run_times": {"this_property": ["r²SCAN+rVV10 single point with band energies, 3 runs (8 atoms, 32 k-points): from 6 s (bands at 1 k-point) to 13 s (bands at 42 k-points) on 4 vCPUs, summing to 31 s.", "r²SCAN+rVV10 single point with band energies, 4 runs (8 atoms, 32 k-points): from 8 s (bands at 252 k-points) to 11 s (bands at 320 k-points) on 16 vCPUs (AMD EPYC), summing to 37 s.", "BoltzTraP2, band interpolation and Boltzmann transport (8 atoms, 13 bands, 534 irreducible k-points): 17 s on 4 vCPUs (Intel Xeon).", "Together these used 13 vCPU-minutes."]}}